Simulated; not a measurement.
{"formula": "C11H9AgCl4N2O2", "space_group": "P2_1", "property": "orbital make-up of the electronic states", "method": {"name": "r²SCAN+rVV10, with Löwdin's projections of the states", "program": "our DFT code", "known_error": "In our tests on 61 crystals, our DFT code and VASP agreed within 0.05 eV on a centre and 1 point on a share nine times in ten, but another choice of orbitals often changes a share by 10 to 60% of itself, and typically moves a centre by 0.1 eV, or by 0.3 for an early metal's d and 0.7 for a metal's p."}, "notes": ["Our DFT code projects the states on free atoms' orbitals, made orthogonal by Löwdin's method, and our own script averages over energy, so counts and shares are approximate.", "A shell's centre is the mean energy of the middle 80% of its filled states, over all its element's atoms, and its marks are the means around their 10% and 90% points. Its count includes its share of the bonds, so a formally empty shell has one too.", "Energies are from the valence-band top, and states are counted down to −12 eV. A shell may have gaps between its marks, so its centre is a mean and needn't be a level. Weight in a distant band can pull a mark far out, and the centre too.", "The shares of the highest filled and the lowest empty state are means over any states that are degenerate with them. Those within 0.3 eV can differ, since a flatter band nearby can outweigh that state.", "The rest of the states lies in shells that aren't named, such as most elements' outer s, or in no orbital, as between the atoms. Most metals' empty p shells aren't projected on, so their neighbours' counts and shares take in part of that weight.", "The remaining notes are on the crystal's structure and ground state.", "r²SCAN+rVV10 puts Cu's and Ag's filled d levels too high, so such a compound's gap is typically 0.6 to 1.1 eV too narrow, and can close."], "caution": "Some of these results are doubtful; see the notes after them.", "structure": {"cell": {"a": 8.328, "b": 5.549, "c": 14.834, "beta": 102}, "sites": [["Ag", "2a", 0.0819, -0.0022, 0.1148], ["C", "2a", 0.0363, 0.1083, 0.7386], ["C", "2a", 0.0615, 0.4513, 0.6457], ["C", "2a", 0.066, 0.2885, 0.1991], ["C", "2a", 0.1075, 0.9392, 0.393], ["C", "2a", 0.1352, 0.2861, 0.7122], ["C", "2a", 0.1323, 0.5941, 0.3001], ["C", "2a", 0.2061, 0.7593, 0.367], ["C", "2a", 0.2308, 0.8506, 0.8545], ["C", "2a", 0.259, 0.6112, 0.0656], ["C", "2a", 0.313, 0.3829, 0.0244], ["C", "2a", 0.3582, 0.3063, 0.276], ["O", "2a", 0.1054, 0.6627, 0.0449], ["O", "2a", 0.3629, 0.7392, 0.1165], ["N", "2a", 0.0713, 0.9177, 0.7995], ["N", "2a", 0.1899, 0.3955, 0.2599], ["H", "2a", 0.2125, 0.6816, 0.8878], ["H", "2a", 0.2093, 0.2937, 0.9798], ["H", "2a", 0.2761, -0.0133, 0.9064], ["H", "2a", 0.3188, 0.8251, 0.8105], ["H", "2a", 0.3558, 0.1408, 0.2361], ["H", "2a", 0.3674, 0.2581, 0.0794], ["H", "2a", 0.4081, 0.4231, 0.9856], ["H", "2a", 0.4031, 0.2671, 0.3487], ["H", "2a", 0.4366, 0.4396, 0.2527], ["Cl", "2a", 0.18, 0.6704, 0.6101], ["Cl", "2a", 0.1927, 0.1506, 0.4736], ["Cl", "2a", 0.3394, 0.3022, 0.7619], ["Cl", "2a", 0.41, 0.7404, 0.4187]], "relaxed_in": "r²SCAN+rVV10", "starting_structure": "a measured one from the Crystallography Open Database"}, "values": {"filled_shells": {"Ag 4d": {"electrons_per_atom": 9.8, "centre_eV": -2.46, "lower_mark_eV": -4.2, "upper_mark_eV": -1.1}, "C 2p": {"electrons_per_atom": 2.6, "centre_eV": -6.21, "lower_mark_eV": -10.0, "upper_mark_eV": -2.3}, "O 2p": {"electrons_per_atom": 4.7, "centre_eV": -3.49, "lower_mark_eV": -7.3, "upper_mark_eV": -0.9}, "N 2p": {"electrons_per_atom": 3.0, "centre_eV": -6.72, "lower_mark_eV": -11.0, "upper_mark_eV": -2.3}, "H 1s": {"electrons_per_atom": 0.6, "centre_eV": -5.92, "lower_mark_eV": -9.0, "upper_mark_eV": -3.7}, "Cl 3p": {"electrons_per_atom": 5.0, "centre_eV": -4.54, "lower_mark_eV": -7.9, "upper_mark_eV": -2.6}}, "shares_within_0.3_eV_of_the_valence_band_top_percent": {"O 2p": 41, "Ag 4d": 33, "C 2p": 8, "H 1s": 1, "the rest": 16}, "shares_within_0.3_eV_of_the_conduction_band_bottom_percent": {"C 2p": 80, "Cl 3p": 8, "N 2p": 3, "Ag 4d": 1, "the rest": 7}, "shares_of_the_highest_filled_state_percent": {"O 2p": 44, "Ag 4d": 32, "C 2p": 7, "Cl 3p": 1, "N 2p": 1, "H 1s": 1, "the rest": 15}, "shares_of_the_lowest_empty_state_percent": {"C 2p": 77, "Cl 3p": 9, "N 2p": 4, "Ag 4d": 1, "the rest": 9}}, "ground_state": {"method": "r²SCAN+rVV10", "program": "our DFT code", "energy_above_hull_meV_per_atom": 335, "magnetic_order": "none"}, "notes_on_the_results": {"notes": ["What a shell has below the lowest energy that is counted, as in the 2s bands of N, O and F, is left out, so its count can be short. That limit may run through a band here, so the marks and centres of C 2p and N 2p may depend on it."]}, "run_times": {"this_property": ["Our DFT code, r²SCAN+rVV10 single point with density of states (58 atoms, 45 k-points, 280-point k-mesh for the density of states): 5.1 min on 16 vCPUs (Intel Xeon)."]}}